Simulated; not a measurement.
{"formula": "Ca2MnIr4P3", "space_group": "P-4m2", "property": "electric field gradients and quadrupole couplings", "method": {"name": "r²SCAN", "program": "dft", "known_error": "These runs use the DFT code's usual PAW data, as the ground state did."}, "notes": ["The gradients are for atoms at rest. Vzz is the tensor's principal value of largest size. A coupling is the size of eQVzz/h, for the isotope's tabulated quadrupole moment Q (Stone, IAEA, INDC(NDS)-0833, 2021). A site's number counts its element's sites in the structure's order.", "Spin–orbit coupling is left out, which can move the gradients at and beside Ir. In our tests it moved some heavy elements' by next to nothing, and Bi's in Bi₂Se₃ by over half.", "The gradients are those of the magnetic state, whose order, uneven filling of the orbitals or slight distortion can give a site a gradient or an asymmetry that the structure's symmetry forbids. Where it makes a site's atoms differ, the largest is given. An NQR line leaves out the hyperfine field of that order, which would split it.", "The remaining notes are on the crystal's structure and ground state.", "r²SCAN can give a metal moments that are too large, or that the real one lacks, and can choose the wrong order."], "caution": "Some of these results are doubtful; see the notes after them.", "structure": {"cell": {"a": 4.061, "c": 9.846}, "sites": [["Ca", "2g", 0, 0.5, 0.2485], ["Mn", "1a", 0, 0, 0], ["Ir", "1c", 0.5, 0.5, 0.5], ["Ir", "1d", 0, 0, 0.5], ["Ir", "2g", 0, 0.5, 0.8651], ["P", "1b", 0.5, 0.5, 0], ["P", "2g", 0, 0.5, 0.6348]], "relaxed_in": "r²SCAN", "starting_structure": "a calculated one from the Alexandria database"}, "values": {"sites": {"Ca": {"Vzz_1e21_V_per_m2": 1.17, "asymmetry": 0.56, "isotope": "43Ca", "quadrupole_coupling_size_MHz": 1.16, "highest_NQR_line_MHz": 0.24}, "Mn": {"Vzz_1e21_V_per_m2": 1.41, "asymmetry": 0.0, "isotope": "55Mn", "quadrupole_coupling_size_MHz": 11.3, "highest_NQR_line_MHz": 3.38}, "Ir1": {"Vzz_1e21_V_per_m2": 1.66, "asymmetry": 0.0, "Vzz_axis": "along c", "isotope": "191Ir", "quadrupole_coupling_size_MHz": 32.7, "highest_NQR_line_MHz": 16.4}, "Ir2": {"Vzz_1e21_V_per_m2": 2.94, "asymmetry": 0.0, "Vzz_axis": "along c", "isotope": "191Ir", "quadrupole_coupling_size_MHz": 58.0, "highest_NQR_line_MHz": 29.0}, "Ir3": {"Vzz_1e21_V_per_m2": 30.8, "asymmetry": 0.23, "Vzz_axis": "at right angles to c", "isotope": "191Ir", "quadrupole_coupling_size_MHz": 609, "highest_NQR_line_MHz": 307}, "P1": {"Vzz_1e21_V_per_m2": -0.32, "asymmetry": 0.0}, "P2": {"Vzz_1e21_V_per_m2": -3.72, "asymmetry": 0.18}}}, "ground_state": {"method": "r²SCAN", "program": "dft", "energy_above_hull_meV_per_atom": 64, "magnetic_order": "antiferromagnetic"}, "notes_on_the_results": {"notes": ["At Ir1, a coarser mesh of k-points changes the gradient by 8%.", "By Löwdin's projections in the DFT code, Ir1's d orbitals hold 8.11 electrons, and dxy + dx²−y² − (dxz + dyz)/2 − dz² is −0.27, with z along the axis of Vzz; Ir2's d orbitals hold 8.10 electrons, and dxy + dx²−y² − (dxz + dyz)/2 − dz² is −0.16, with z along the axis of Vzz; Ir3's d orbitals hold 8.18 electrons, and dxy + dx²−y² − (dxz + dyz)/2 − dz² is −0.09, with z along the axis of Vzz. These counts move charge from anions to cations, so they compare only between sites with like neighbours, and to about 0.03 electron. A positive imbalance makes Vzz more positive, but uneven p orbitals, which aren't counted, often outweigh it.", "The gradient at Ir1, Ir2 and Ir3 is less sure than the known error says.", "At Ca, Mn, P1 and P2, a coarser mesh of k-points may change the gradient by up to a quarter, or by 0.04 × 10²¹ V/m² where it is small."]}, "run_times": {"this_property": ["r²SCAN single point with electric field gradients (20 atoms, 576 k-points, spin-polarised): 2.1 min on 16 vCPUs (Intel Xeon).", "r²SCAN single point with electric field gradients on a coarser k-mesh as a check (20 atoms, 288 k-points, spin-polarised): 5.8 min on 4 vCPUs (Intel Xeon).", "r²SCAN single point (20 atoms, 288 k-points, spin-polarised): 86 s on 16 vCPUs (Intel Xeon).", "Together these used 80 vCPU-minutes."]}}